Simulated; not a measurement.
{"formula": "Cr2TiO5", "space_group": "C2/c", "property": "magnetic ordering temperature, exchange couplings and magnons", "method": {"name": "r²SCAN+U (U = 1 eV on Cr and 1.4 eV on Ti) fit to collinear orders' energies, with a classical Monte Carlo", "program": "The DFT code and UppASD 6.0.2", "known_error": "On oxides and fluorides with a U it was mostly too low, and came within a quarter of the measured ordering temperature for 7 of 9 in our first test but only 1 of 11 in a second, where it gave 0.1 to 2 times the measured one, and it was far too high for a ferromagnetic iodide."}, "notes": ["The couplings are from the energies of collinear orders, with the relaxed crystal held. 25 runs were made, in cells of up to 32 atoms. The k-meshes have 30 to 60 points.", "The magnons are from linear spin-wave theory without anisotropy.", "The Curie–Weiss temperature is much rougher than an ordering temperature, and can have the wrong sign where couplings compete.", "A coupling's neighbours are the number of such pairs that an atom of its first site has, on average.", "With the same couplings, quantum spins S would have mean-field and Curie–Weiss temperatures (S + 1)/S times as large as these classical ones.", "With a U the couplings and magnons may still be too strong. Classical spins order too low, which can hide that in the temperature.", "The remaining notes are on the crystal's structure and ground state.", "In our tests on oxides, the gap in r²SCAN with a U missed measured ones by 0.5 eV on average, and was about as often too wide as too narrow.", "r²SCAN+U can choose the wrong magnetic order, or give one to a crystal that really has none."], "caution": "The crystal's structure or ground state is in some doubt; see the notes after the results.", "values": {"neel_temperature_K": 63, "mean_field_temperature_K": 175, "curie_weiss_temperature_K": -59, "model_keeps_the_order": true, "magnon_bandwidth_meV": 31, "fastest_magnon_speed_km_per_s": 6.9, "slowest_magnon_speed_km_per_s": 4.0, "mean_spins_with_what_they_induce_μB": {"Cr": 3.0}, "chief_couplings": [{"pair": "Cr–Cr", "distance_Å": 2.65, "neighbours": 1, "spins": "opposed", "J_meV": -33.3}, {"pair": "Cr–Cr", "distance_Å": 3.11, "neighbours": 1, "spins": "opposed", "J_meV": 4.0}, {"pair": "Cr–Cr", "distance_Å": 3.43, "neighbours": 2, "spins": "parallel", "J_meV": 3.6}, {"pair": "Cr–Cr", "distance_Å": 3.57, "neighbours": 2, "spins": "parallel", "J_meV": 3.5}, {"pair": "Cr–Cr", "distance_Å": 4.62, "neighbours": 1, "spins": "parallel", "J_meV": 0.42}, {"pair": "Cr–Cr", "distance_Å": 4.69, "neighbours": 1, "spins": "parallel", "J_meV": 0.31}, {"pair": "Cr–Cr", "distance_Å": 5.46, "neighbours": 1, "spins": "opposed", "J_meV": -0.25}, {"pair": "Cr–Cr", "distance_Å": 5.46, "neighbours": 2, "spins": "opposed", "J_meV": -0.21}, {"pair": "Cr–Cr", "distance_Å": 5.5, "neighbours": 2, "spins": "opposed", "J_meV": 0.3}, {"pair": "Cr–Cr", "distance_Å": 5.85, "neighbours": 1, "spins": "opposed", "J_meV": -1.0}]}, "structure": {"cell": {"a": 9.789, "b": 5.028, "c": 7.135, "beta": 111.72}, "sites": [["Cr", "8f", 0.1233, 0.4933, 0.2135], ["Ti", "4a", 0, 0, 0], ["O", "4e", 0, 0.8068, 0.25], ["O", "8f", 0.0828, 0.3366, 0.4458], ["O", "8f", 0.1876, 0.1512, 0.1524]], "relaxed_in": "r²SCAN+U (U = 1 eV on Cr and 1.4 eV on Ti)", "starting_structure": "a calculated one from the Alexandria database"}, "ground_state": {"method": "r²SCAN+U", "program": "dft", "energy_above_hull_meV_per_atom": 55, "magnetic_order": "antiferromagnetic"}, "notes_on_the_results": {"notes": ["They are fitted to E = −Σ J e·e over pairs of unit vectors, so a positive J favours parallel spins. There are 16 couplings, out to 5.9 Å, which take in those of longer bonds. Of the couplings, 6 are too small to tell from none, and taken as none. The fit misses the energies by 0.15 meV per spin, where those energies span 48 meV per spin.", "All of one atom's couplings add up to: Cr +45.3 meV. In such a sum each counts as positive where it favours this order. In the model, parallel spins lie 30 meV per spin above this order, with the structure held.", "In the model this order is stable against every small turn, so no spiral, canting or other order lies lower.", "The remaining notes are on the crystal's structure and ground state.", "Another structure of this formula, one from OQMD in space group Cmcm, lies 12 meV per atom below the crystal."]}, "run_times": {"this_property": ["r²SCAN+U single point, 22 runs (spin-polarised): from 9 s to 33 s (both of those: 32 atoms, 36 k-points) on 16 vCPUs, summing to 6.5 min.", "r²SCAN+U single point, 3 runs (16 atoms, 60 k-points, spin-polarised): 20 to 27 s each on 4 vCPUs (AMD EPYC), summing to 73 s.", "UppASD, classical Heisenberg Monte Carlo temperature scan with the model's ground state and spin waves (8 spins and 56 couplings per cell, supercells of some thousands of spins): 47 s on 16 vCPUs (AMD EPYC).", "Together these used 2.0 vCPU-hours."]}}